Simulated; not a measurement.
{"film": "amorphous Ga–Sn–Zn oxide (Ga:Sn:Zn = 1:2:4)", "defect": "one added H", "series": "Added H atoms in amorphous Ga–Sn–Zn oxide (Ga:Sn:Zn = 1:2:4), from site to site", "method": "Plane-wave PAW DFT in our DFT code, at the one k-point (¼, ¼, ¼) and at the film's own fixed lattice. r²SCAN found the structures, with the middle of a smooth cutoff at 330 eV in the searches and then at 540 eV. HSE06, DD-PBE0 and HISS are single points at those structures, at 510 eV. DD-PBE0 has 1/ε∞ = 0.275 of exact exchange, by the film's calculated ε∞, and HISS is a double range-separated hybrid. An even number of electrons was relaxed without spin, and then tested for a lower magnetic state in r²SCAN, but in the hybrids only at saddles with a narrow gap. \"HSE06, relaxed\" is no single point, but has each structure converged again in HSE06. At each charge DFT relaxed starting structures about the site, and for a full shell that stayed there a learned potential proposed more. The lowest form at the site was taken, which needn't be the lowest in the cell. Where hops were searched, it then settled, step by step, into any lower minimum that it reaches with its electrons kept, either over less than 0.2 eV or, if that minimum is no hop away, by a way no higher than its lowest hop. Values are for the settled form unless they say otherwise. H was searched throughout one sphere, of radius 3.5 Å about an O, so its forms lie at different places. At +1 it's a hydroxyl. At −1 it was searched as H⁻ on metal, and separately as a hydroxyl beside two electrons that metals trap within 4.2 Å of the H, and a level takes the lower of those in each method unless it says otherwise. That second search mostly began by drawing two metals together as the O between them made way, or by making room for a lone pair on any Sn, Sb or Ge. It had no learned potential, hops or settling, so how fast its form arises is unknown, and charge 0 wasn't started from it. A hop moves an O or H by over 1.5 Å to another site, or changes what an H is bonded to. It keeps any trapped electrons at every minimum and saddle on its way, and in r²SCAN has a barrier back of at least 0.15 eV. Its barrier is r²SCAN's highest saddle over the start, with no zero-point energy or correction for images. Where it has several, those within 0.1 eV of that one were tested too, and some lower ones, as where its prefactor is large. Its rate adds the waiting time over any of them that lengthens the wait by a quarter or more in some method. An untested one may still be the slowest. A rate is along that one way, and counts no time in any minimum but the start. A hop's end may fall further. A single hop may be undone, so these aren't the activation energies of diffusion. Climbing-image nudged elastic bands (NEBs) ran towards the likeliest neighbouring minima. A saddle was sought at each hump, and any that converged was relaxed down both sides, until saddles, or NEBs with no hump, joined the two ends, or a few rounds had run. The lowest hops found are given, with each sort of end in turn. Rates are from harmonic transition-state theory with quantum modes and no thermal expansion, times Skodje and Truhlar's tunnelling factor for a parabolic barrier. A prefactor is one saddle's rate divided by exp(−barrier/kT), so it includes the zero-point energy, which the barrier leaves out. Every method's rate has r²SCAN's prefactor, in which any other mode within 15 cm⁻¹ of zero counts as 15. The modes are the whole cell's, at the lower cutoff. Structures and charges are r²SCAN's. A metal counts as bonded to O and to H within 2.35 and 2.2 Å for Ga, 2.6 and 2.35 Å for Sn and 2.5 and 2.25 Å for Zn. A bond to O is broken or made if it passes that by 0.15 Å on both sides. Coordinates are in Å from the O, the vacant site, the H or the middle of two H.", "film's_making": "The film is modelled by 6 cubic and periodic cells of 165 atoms, with no surface and no hydrogen of their own. They're fully oxidised (Ga at +3, Sn at +4, Zn at +2), so no cation dopes them, and they have no carriers. A learned potential cooled each from a melt, at 30 K/ps from 1,900 to 700 K, at no pressure. Its cations began mixed at random, and cells so small can't show whether they would separate. r²SCAN relaxed the cells to zero pressure, though a cube keeps a shear stress, mostly of 1 to 2 GPa, and aged them: it put a vacancy (neutral, and +2) or a proton at each O, or a hydride beside each metal atom, relaxed, undid that and relaxed again, and kept forms that were over 0.04 eV lower with no O–O or metal–metal bond. A wider search can still find lower ones. A sputtered or ALD film isn't made so, and its structure may differ.", "known_errors": "A random sample of defects was repeated, across some tens of amorphous oxides of In or Sn with various other cations. At the same structures, 55 r²SCAN barriers differed in VASP by 0.04 eV (root mean square; 5% of their mean). Against the RPA at the same structures, 227 barriers differed by 14% of their mean in r²SCAN, 8% in HSE06, 7% in DD-PBE0 and 18% in HISS (root mean squares). On average r²SCAN's were 7% lower, and HISS's 7% higher. The following tests are of the same methods in amorphous In–Ga–Zn oxides, and not in this film. At 34 sites r²SCAN's search was repeated with twice the effort and another seed. Of their 50 lowest barriers, 37 stayed within 0.05 eV. The rest moved by a median of 24%, and three several-fold, mostly as the defect began in another form. At the full cutoff and with opposite finite differences, 12 hops' r²SCAN prefactors moved by 0.08 of a decade (root mean square; 20%), but the harmonic approximation itself wasn't tested. Converged again in cells eight times as large, in r²SCAN at the lower cutoff, 61 barriers moved by 0.10 eV (root mean square; 12% of their mean), and most where the defect rearranges the film widely. Nine more had saddles whose filled level lay over r²SCAN's conduction edge or within 0.3 eV of it, and at least four of those ionised. Even with their electrons kept at the defect, the nine fell by 25% on average (17% in HSE06 at those structures), and two by over 75%. ", "lab_check": "Nothing that this method gives for defects in this film has been checked against measurements. Against six measured amorphous oxides with Sn or Mg, HSE06's gaps were on average 31% too narrow, and HISS's and DD-PBE0's 12 and 15% off (root mean squares). What follows is of the same method in oxides of In, Ga and Zn alone. We found no measurement of single hops in a film, or of H⁻'s, so only H⁺'s long-range diffusion was tested. For H⁺ in crystalline In₂O₃, HSE06's diffusivity at 450 °C was 6 times the measured one, within our bar of 30 times, but its activation energy was 44% (0.21 eV) too high, which misses our bar of 25%. In amorphous InGaZnO₄, HSE06's diffusivity (a geometric mean of eight cells) was off from four measured ones by a factor of 12 (from the logarithms' root mean square), within the bar of 30, being about 12 times too low at 100 °C and 19 times too high at 400. Its activation energy was 54% (0.44 eV) over the slope through those four, which misses the bar of 25%, and the other methods' were 46 to 68% over. The search was widened after the first comparison, in which HSE06 had a factor of 14 and 61%. The four are from one study, by way of a later paper's figure, of films rich in H whose ratio we took to be 1:1:1, and don't lie on one line: deuterium's slope up to 200 °C is 0.89 eV, and H's from 300 °C is 1.29. In crystalline ZnO, where we set no bar as measured slopes disagree, HSE06's diffusivity at 300 °C was about 85 times two measured ones, which traps may lower. Models of films' anneals and transistors' drift that were built on like calculations have missed their tests against measurements.", "cell": {"atoms": "Ga10 Sn20 Zn40 O95", "side_Å": 12.71, "film's_density_g/cm³": 5.86}, "site": "cell 3, site 75, an O that was chosen at random, apart from its cell's others", "charges": [{"charge": "+1", "start": {"hydrogen_is": "a hydroxyl", "hydrogen": [{"nearest_O_Å": 0.981, "next_O_Å": 1.97, "between_those_O_Å": 2.88, "nearest_O's_metals": "Ga at 1.97 Å (5 O), Zn at 2.03 Å (4 O), Sn at 2.54 Å (6 O)", "Bader_charge_e": 0.61}]}, "search": "18 relaxations at neighbouring places, 34 NEBs and 44 saddles", "hops": [{"hop": "the proton moves to another O", "saddles_on_the_way": 1, "H_moves_Å": [1.05], "film's_change": {"furthest_move": "Zn by 0.32 Å"}, "saddle": {"its_unstable_mode_moves_most": "H", "hydrogen": [{"nearest_O_Å": 1.161, "next_O_Å": 1.34, "between_those_O_Å": 2.49, "nearest_O's_metals": "Zn at 2.00 Å (4 O), Zn at 2.03 Å (4 O), Sn at 2.14 Å (6 O)", "Bader_charge_e": 0.62}], "atoms_within_3.5_Å_of_the_moving_H_xyz": "H 0.00 0.00 0.00; O -0.17 -0.13 1.14; O -0.13 0.14 -1.33; O -0.15 -2.37 -0.56; Zn -0.89 1.98 -1.17; Sn -1.46 -1.81 0.87; Zn -0.40 1.69 1.96; Ga 1.48 0.50 -2.31; Zn 1.16 -1.08 2.34; O 1.79 2.05 -1.16; O -1.67 2.39 0.53; O -2.93 -0.47 0.31; Sn -0.49 -1.92 -2.48; O 2.55 -1.79 1.02; O 0.16 -2.79 1.97", "imaginary_wavenumber_cm⁻¹": 733}, "end": {"hydrogen_is": "a hydroxyl", "hydrogen": [{"nearest_O_Å": 0.981, "next_O_Å": 2.17, "between_those_O_Å": 3.01, "nearest_O's_metals": "Zn at 2.02 Å (4 O), Zn at 2.16 Å (5 O), Sn at 2.19 Å (6 O)", "Bader_charge_e": 0.61}]}, "end_over_the_start_eV": {"r²SCAN": 0.28, "HSE06": 0.31, "DD-PBE0": 0.31, "HISS": 0.36, "HSE06, relaxed": 0.3}, "barrier_eV": {"r²SCAN": 0.43, "HSE06": 0.46, "DD-PBE0": 0.48, "HISS": 0.56, "HSE06, relaxed": 0.46}, "barrier's_range_across_methods": {"eV": 0.12, "percent_of_their_mean": 26}, "repeats": [{"method": "r²SCAN in VASP 6.6.1, with its usual PAW potentials (Ga_d, Sn_d, Zn, O and H), at 600 eV and at the same k-point and structures. Where a filled level lies within 0.5 eV of the conduction edge, the lower of a singlet and a triplet is taken. A charged cell's PBEsol start warns of BRMIX, as it begins from neutral atoms.", "barrier_eV": 0.4}], "zero-point_change_eV": -0.13, "rates": {"100 °C": {"prefactor_THz": 150.0, "log10_of_the_rate_per_second": {"r²SCAN": 8.3, "HSE06": 7.9, "DD-PBE0": 7.7, "HISS": 6.6, "HSE06, relaxed": 8.0}, "range_in_decades": 1.7, "H's_rate_over_D's": 3.1}, "250 °C": {"prefactor_THz": 51.0, "log10_of_the_rate_per_second": {"r²SCAN": 9.5, "HSE06": 9.3, "DD-PBE0": 9.1, "HISS": 8.3, "HSE06, relaxed": 9.3}, "range_in_decades": 1.2, "H's_rate_over_D's": 2.3}, "400 °C": {"prefactor_THz": 29.0, "log10_of_the_rate_per_second": {"r²SCAN": 10.2, "HSE06": 10.0, "DD-PBE0": 9.9, "HISS": 9.3, "HSE06, relaxed": 10.0}, "range_in_decades": 0.9, "H's_rate_over_D's": 2.0}}}, {"hop": "the proton moves to another O", "saddles_on_the_way": 2, "at_the_highest": "H turns on its O", "H_moves_Å": [3.56], "film's_change": {"furthest_move": "Zn by 0.64 Å", "move_over_0.5_Å": "1 Zn", "bonds_broken": "1 Zn–O", "bonds_made": "1 Zn–O"}, "saddle": {"its_unstable_mode_moves_most": "H", "hydrogen": [{"nearest_O_Å": 0.959, "next_O_Å": 2.36, "between_those_O_Å": 2.76, "nearest_O's_metals": "Ga at 1.91 Å (5 O), Zn at 1.97 Å (4 O)", "Bader_charge_e": 0.52}], "atoms_within_3.5_Å_of_the_moving_H_xyz": "H 0.00 0.00 0.00; O 0.72 0.60 0.19; O 0.71 -2.09 0.84; Zn -0.18 2.35 0.30; O -1.59 -1.59 -0.84; Zn -2.40 0.07 -0.27; Sn 0.30 -2.13 -1.13; Ga 2.27 0.62 -0.92; O -1.31 1.78 -1.26; O -2.07 -0.29 1.74; O 2.12 -1.25 -1.48; Sn -0.59 -1.58 2.37; O 0.54 -0.11 3.18; O -0.87 2.57 2.05; O 1.85 1.57 -2.43; O 2.65 2.21 0.14; O 0.27 -1.65 -3.07", "imaginary_wavenumber_cm⁻¹": 274}, "end": {"hydrogen_is": "a hydroxyl", "hydrogen": [{"nearest_O_Å": 0.97, "next_O_Å": 2.36, "between_those_O_Å": 2.74, "nearest_O's_metals": "Ga at 1.90 Å (5 O), Zn at 2.19 Å (4 O), Sn at 2.26 Å (6 O)", "Bader_charge_e": 0.61}]}, "end_over_the_start_eV": {"r²SCAN": 0.45, "HSE06": 0.45, "DD-PBE0": 0.45, "HISS": 0.43, "HSE06, relaxed": 0.43}, "barrier_eV": {"r²SCAN": 0.89, "HSE06": 0.92, "DD-PBE0": 0.92, "HISS": 0.93, "HSE06, relaxed": 0.91}, "barrier's_range_across_methods": {"eV": 0.03, "percent_of_their_mean": 4}, "zero-point_change_eV": -0.02, "rates": {"100 °C": {"prefactor_THz": 5.7, "log10_of_the_rate_per_second": {"r²SCAN": 0.7, "HSE06": 0.4, "DD-PBE0": 0.4, "HISS": 0.2, "HSE06, relaxed": 0.4}, "range_in_decades": 0.4, "H's_rate_over_D's": 1.4}, "250 °C": {"prefactor_THz": 5.8, "log10_of_the_rate_per_second": {"r²SCAN": 4.2, "HSE06": 3.9, "DD-PBE0": 3.9, "HISS": 3.8, "HSE06, relaxed": 4.0}, "range_in_decades": 0.3, "H's_rate_over_D's": 1.3}, "400 °C": {"prefactor_THz": 6.0, "log10_of_the_rate_per_second": {"r²SCAN": 6.1, "HSE06": 5.9, "DD-PBE0": 5.9, "HISS": 5.8, "HSE06, relaxed": 5.9}, "range_in_decades": 0.2, "H's_rate_over_D's": 1.3}}}, {"hop": "the proton moves to another O", "saddles_on_the_way": 2, "H_moves_Å": [2.68], "film's_change": {"furthest_move": "Zn by 0.54 Å", "move_over_0.5_Å": "1 Zn", "bonds_broken": "1 Zn–O", "bonds_made": "1 Zn–O"}, "saddle": {"its_unstable_mode_moves_most": "H", "hydrogen": [{"nearest_O_Å": 1.248, "next_O_Å": 1.28, "between_those_O_Å": 2.48, "nearest_O's_metals": "Sn at 2.11 Å (6 O), Sn at 2.13 Å (6 O), Zn at 2.35 Å (5 O)", "Bader_charge_e": 0.61}], "atoms_within_3.5_Å_of_the_moving_H_xyz": "H 0.00 0.00 0.00; O 1.01 -0.73 -0.12; O -1.10 0.42 0.48; Zn -0.14 -0.74 1.94; O -1.07 -2.19 0.97; O -1.36 -1.61 -1.61; Sn 0.15 -2.60 -0.69; O 1.32 0.46 2.37; Sn -2.57 -0.98 -0.13; Sn 2.68 0.17 0.82; Zn -1.45 2.29 0.95; O 2.32 1.99 0.12; O -1.37 0.85 -2.72", "imaginary_wavenumber_cm⁻¹": 1261}, "end": {"hydrogen_is": "a hydroxyl", "hydrogen": [{"nearest_O_Å": 0.991, "next_O_Å": 1.84, "between_those_O_Å": 2.79, "nearest_O's_metals": "Sn at 2.16 Å (6 O), Sn at 2.22 Å (6 O), Zn at 2.33 Å (4 O)", "Bader_charge_e": 0.61}]}, "end_over_the_start_eV": {"r²SCAN": 0.48, "HSE06": 0.5, "DD-PBE0": 0.51, "HISS": 0.53}, "barrier_eV": {"r²SCAN": 1.08, "HSE06": 1.22, "DD-PBE0": 1.26, "HISS": 1.44, "HSE06, relaxed": 1.21}, "barrier's_range_across_methods": {"eV": 0.36, "percent_of_their_mean": 29}, "zero-point_change_eV": -0.16, "rates": {"100 °C": {"prefactor_THz": 2900.0, "log10_of_the_rate_per_second": {"r²SCAN": 0.8, "HSE06": -0.9, "DD-PBE0": -1.5, "HISS": -4.0, "HSE06, relaxed": -0.8}, "range_in_decades": 4.9, "H's_rate_over_D's": 7.6}, "250 °C": {"prefactor_THz": 440.0, "log10_of_the_rate_per_second": {"r²SCAN": 4.2, "HSE06": 2.9, "DD-PBE0": 2.5, "HISS": 0.8, "HSE06, relaxed": 3.0}, "range_in_decades": 3.5, "H's_rate_over_D's": 3.6}, "400 °C": {"prefactor_THz": 190.0, "log10_of_the_rate_per_second": {"r²SCAN": 6.2, "HSE06": 5.2, "DD-PBE0": 4.9, "HISS": 3.5, "HSE06, relaxed": 5.2}, "range_in_decades": 2.7, "H's_rate_over_D's": 2.6}}, "notes": ["At the end, relaxing in HSE06 led to another structure, with a move of 0.6 Å, so that has no value."]}]}, {"charge": "−1", "start": {"hydrogen_is": "H on metal", "hydrogen": [{"nearest_O_Å": 2.309, "its_metals": "Sn at 1.72 Å (5 O)", "Bader_charge_e": -0.34}]}, "search": "22 relaxations at neighbouring places, 19 NEBs and 19 saddles", "ionising": "It can give electrons to the conduction band, as it becomes a hydroxyl. In r²SCAN the lowest such way found has its top 1.93 eV over the start. That is only an upper bound, and has no rate, since the band lies well over its true edge at this k-point.", "hops": [{"hop": "H moves among the metals", "saddles_on_the_way": 1, "H_moves_Å": [2.63], "film's_change": {"furthest_move": "O by 0.60 Å", "move_over_0.5_Å": "2 O and 1 Zn", "bonds_broken": "2 Zn–O", "bonds_made": "3 Zn–O"}, "saddle": {"its_unstable_mode_moves_most": "H", "hydrogen": [{"nearest_O_Å": 2.326, "its_metals": "Sn at 2.03 Å (5 O), Sn at 2.04 Å (5 O)", "Bader_charge_e": -0.43}], "atoms_within_3.5_Å_of_the_moving_H_xyz": "H 0.00 0.00 0.00; Sn -0.81 -0.68 1.73; Sn 1.58 -1.20 -0.46; O 1.13 -1.27 1.58; O 0.37 -1.59 -2.00; O -1.79 1.88 -0.41; O 1.00 2.01 -1.61; O -1.41 -2.41 0.82; O -1.08 1.30 2.40; O -2.81 -0.28 1.38; O 2.95 -0.22 -1.65; Sn -0.33 3.28 -0.78; Zn 0.47 2.44 2.34; Zn -2.39 1.23 -2.19", "imaginary_wavenumber_cm⁻¹": 126}, "end": {"hydrogen_is": "H on metal", "hydrogen": [{"nearest_O_Å": 2.173, "its_metals": "Sn at 1.73 Å (5 O)", "Bader_charge_e": -0.35}]}, "end_over_the_start_eV": {"r²SCAN": 0.25, "HSE06": 0.24, "DD-PBE0": 0.25, "HISS": 0.33, "HSE06, relaxed": 0.2}, "barrier_eV": {"r²SCAN": 0.52, "HSE06": 0.59, "DD-PBE0": 0.61, "HISS": 0.73, "HSE06, relaxed": 0.59}, "barrier's_range_across_methods": {"eV": 0.21, "percent_of_their_mean": 34}, "repeats": [{"method": "r²SCAN in VASP 6.6.1, with its usual PAW potentials (Ga_d, Sn_d, Zn, O and H), at 600 eV and at the same k-point and structures. Where a filled level lies within 0.5 eV of the conduction edge, the lower of a singlet and a triplet is taken. A charged cell's PBEsol start warns of BRMIX, as it begins from neutral atoms.", "barrier_eV": 0.52}], "zero-point_change_eV": -0.07, "rates": {"100 °C": {"prefactor_THz": 160.0, "log10_of_the_rate_per_second": {"r²SCAN": 7.2, "HSE06": 6.2, "DD-PBE0": 6.0, "HISS": 4.4, "HSE06, relaxed": 6.2}, "range_in_decades": 2.8, "H's_rate_over_D's": 1.6}, "250 °C": {"prefactor_THz": 100.0, "log10_of_the_rate_per_second": {"r²SCAN": 9.0, "HSE06": 8.3, "DD-PBE0": 8.2, "HISS": 7.0, "HSE06, relaxed": 8.3}, "range_in_decades": 2.0, "H's_rate_over_D's": 1.4}, "400 °C": {"prefactor_THz": 86.0, "log10_of_the_rate_per_second": {"r²SCAN": 10.0, "HSE06": 9.5, "DD-PBE0": 9.4, "HISS": 8.5, "HSE06, relaxed": 9.5}, "range_in_decades": 1.5, "H's_rate_over_D's": 1.3}}}, {"hop": "from H on metal to a hydroxyl", "saddles_on_the_way": 1, "H_moves_Å": [1.2], "film's_change": {"furthest_move": "O by 0.65 Å", "move_over_0.5_Å": "2 O and 2 Zn", "bonds_broken": "4 Zn–O", "bonds_made": "4 Zn–O"}, "saddle": {"its_unstable_mode_moves_most": "H", "hydrogen": [{"nearest_O_Å": 1.354, "next_O_Å": 2.5, "between_those_O_Å": 2.87, "nearest_O's_metals": "Zn at 2.04 Å (4 O), Sn at 2.15 Å (6 O), Sn at 2.17 Å (6 O)", "its_metals": "Sn at 1.92 Å (5 O)", "Bader_charge_e": 0.1}], "atoms_within_3.5_Å_of_the_moving_H_xyz": "H 0.00 0.00 0.00; O -0.54 1.15 -0.47; Sn 0.29 -1.20 1.47; O -0.15 0.82 2.35; Sn -1.98 1.22 1.13; Zn -1.14 0.68 -2.36; O -2.24 -0.79 1.39; O 2.30 -1.48 1.04; O -2.31 -1.33 -1.32; Sn 0.93 2.69 -0.88; O 2.27 1.37 -1.64; O -0.45 -3.02 0.91; Ga -2.10 -2.42 0.17; Zn 1.52 1.82 2.30; O 1.66 -2.19 -2.04", "imaginary_wavenumber_cm⁻¹": 1236}, "end": {"hydrogen_is": "a hydroxyl", "hydrogen": [{"nearest_O_Å": 0.971, "next_O_Å": 2.58, "between_those_O_Å": 2.91, "nearest_O's_metals": "Zn at 2.18 Å (5 O), Sn at 2.22 Å (6 O), Sn at 2.26 Å (6 O)", "Bader_charge_e": 0.57}], "trapped_electrons": {"of_the_highest_filled_level": "Sn with 4 O has 27% (and gains 0.77 e)"}}, "end_over_the_start_eV": {"r²SCAN": -0.74, "HSE06": -0.68, "DD-PBE0": -0.61, "HISS": -0.35}, "barrier_eV": {"r²SCAN": 0.59, "HSE06": 0.67, "DD-PBE0": 0.72, "HISS": 0.9, "HSE06, relaxed": 0.66}, "barrier's_range_across_methods": {"eV": 0.31, "percent_of_their_mean": 44}, "zero-point_change_eV": -0.09, "rates": {"100 °C": {"prefactor_THz": 910.0, "log10_of_the_rate_per_second": {"HSE06": 5.9, "DD-PBE0": 5.3, "HISS": 2.8, "HSE06, relaxed": 6.1}, "range_in_decades": 3.3, "H's_rate_over_D's": 4.1}, "250 °C": {"prefactor_THz": 270.0, "log10_of_the_rate_per_second": {"HSE06": 8.0, "DD-PBE0": 7.5, "HISS": 5.7, "HSE06, relaxed": 8.1}, "range_in_decades": 2.4, "H's_rate_over_D's": 2.3}, "400 °C": {"prefactor_THz": 170.0, "log10_of_the_rate_per_second": {"HSE06": 9.2, "DD-PBE0": 8.9, "HISS": 7.5, "HSE06, relaxed": 9.3}, "range_in_decades": 1.8, "H's_rate_over_D's": 1.9}}, "notes": ["At the saddle, in r²SCAN, the highest filled level lies over the conduction edge or within 0.3 eV of it, so in a larger cell the band may take its electrons.", "At the end, in r²SCAN and HSE06, the highest filled level lies over the conduction edge or within 0.3 eV of it, so in a larger cell the band may take its electrons.", "At the end, relaxing in HSE06 led to another structure, with a move of 0.7 Å, so that has no value."]}]}], "note_on_the_runs": "A run of rough relaxations has up to four, with the time of all and the steps of the longest.", "run_times": ["rough r²SCAN relaxations of a search, in our DFT code, 11 runs (166 atoms): 220 to 1,123 s each on 4 vCPUs (AMD EPYC, AMD EPYC 9755, Intel Xeon).", "rough r²SCAN bands, with their saddles and descents, in our DFT code, 53 runs (166 atoms): 301 to 4,930 s each on 4 vCPUs (AMD EPYC, AMD EPYC 9755, Intel Xeon).", "r²SCAN saddle search and single point, in our DFT code, 6 runs (166 atoms): 199 to 1,295 s each on 8 vCPUs (AMD EPYC, Intel Xeon).", "single points in HSE06, DD-PBE0, HISS, with the search for lower states, in our DFT code, 2 runs (166 atoms): 647 to 968 s each on 16 vCPUs (AMD EPYC, Intel Xeon).", "HSE06 saddle search and single point, in our DFT code, 2 runs (166 atoms): 642 to 1,066 s each on 16 vCPUs (AMD EPYC, Intel Xeon).", "r²SCAN relaxation and single point, in our DFT code, 5 runs (166 atoms): 205 to 534 s each on 8 vCPUs (AMD EPYC, Intel Xeon).", "HSE06 relaxation and single point, in our DFT code (166 atoms): 457 s on 16 vCPUs (AMD EPYC).", "the whole cell's rough r²SCAN force constants, by finite differences, in our DFT code, 7 runs (166 atoms): 176 to 213 s each on one H100.", "single points in HSE06, DD-PBE0, HISS, with the search for lower states, in our DFT code, 7 runs (166 atoms): 38 to 56 s each on one H100.", "HSE06 saddle search and single point, in our DFT code, 3 runs (166 atoms): 29 to 40 s each on one H100.", "HSE06 relaxation and single point, in our DFT code, 4 runs (166 atoms): 23 to 33 s each on one H100.", "single points in HSE06, DD-PBE0, HISS, with the search for lower states, in our DFT code (166 atoms): 1,310 s on 32 vCPUs (AMD EPYC)."]}